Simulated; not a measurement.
{"formula": "RbPbBr2Cl", "space_group": "I4/mcm", "property": "orbital make-up of the electronic states", "method": {"name": "r²SCAN+rVV10, with Löwdin's projections of the states", "program": "our DFT code", "known_error": "In our tests on 61 crystals, our DFT code and VASP agreed within 0.05 eV on a centre and 1 point on a share nine times in ten, but another choice of orbitals often changes a share by 10 to 60% of itself, and typically moves a centre by 0.1 eV, or by 0.3 for an early metal's d and 0.7 for a metal's p."}, "notes": ["Our DFT code projects the states on free atoms' orbitals, made orthogonal by Löwdin's method, and our own script averages over energy, so counts and shares are approximate.", "A shell's centre is the mean energy of the middle 80% of its filled states, over all its element's atoms, and its marks are the means around their 10% and 90% points. Its count includes its share of the bonds, so a formally empty shell has one too.", "Energies are from the valence-band top, and states are counted down to −17 eV. A shell may have gaps between its marks, so its centre is a mean and needn't be a level. Weight in a distant band can pull a mark far out, and the centre too.", "The shares of the highest filled and the lowest empty state are means over any states that are degenerate with them. Those within 0.3 eV can differ, since a flatter band nearby can outweigh that state.", "The rest of the states lies in shells that aren't named, such as most elements' outer s, or in no orbital, as between the atoms. Most metals' empty p shells aren't projected on, so their neighbours' counts and shares take in part of that weight.", "These states are calculated without spin–orbit coupling, which would split Br 4p, Pb 6p and Rb 4p.", "The remaining notes are on the crystal's structure and ground state.", "Without spin–orbit coupling, the gap in r²SCAN+rVV10 of a halide of Tl or Pb is typically about 10% too narrow.", "With spin–orbit coupling a gap in r²SCAN+rVV10 is usually too narrow, so it needn't be nearer the real one than the gap without."], "values": {"filled_shells": {"Rb 4p": {"electrons_per_atom": 6.0, "centre_eV": -10.66, "lower_mark_eV": -10.7, "upper_mark_eV": -10.6}, "Pb 6s": {"electrons_per_atom": 2.0, "centre_eV": -6.97, "lower_mark_eV": -9.1, "upper_mark_eV": -1.2}, "Pb 6p": {"electrons_per_atom": 1.4, "centre_eV": null, "lower_mark_eV": null, "upper_mark_eV": -2.4}, "Br 4p": {"electrons_per_atom": 5.5, "centre_eV": -2.36, "lower_mark_eV": -3.7, "upper_mark_eV": -1.5}, "Cl 3p": {"electrons_per_atom": 5.6, "centre_eV": -2.67, "lower_mark_eV": -4.0, "upper_mark_eV": -1.9}}, "shares_within_0.3_eV_of_the_valence_band_top_percent": {"Br 4p": 49, "Pb 6s": 28, "Cl 3p": 18, "Pb 6p": 3, "the rest": 1}, "shares_within_0.3_eV_of_the_conduction_band_bottom_percent": {"Pb 6p": 80, "Br 4p": 4, "Cl 3p": 1, "the rest": 14}, "shares_of_the_highest_filled_state_percent": {"Br 4p": 50, "Pb 6s": 30, "Cl 3p": 20}, "shares_of_the_lowest_empty_state_percent": {"Pb 6p": 86, "the rest": 14}}, "structure": {"cell": {"a": 8.075, "c": 11.376}, "sites": [["Rb", "4b", 0, 0.5, 0.25], ["Pb", "4c", 0, 0, 0], ["Br", "8h", 0.1758, 0.6758, 0], ["Cl", "4a", 0, 0, 0.25]], "relaxed_in": "r²SCAN+rVV10", "starting_structure": "a calculated one, made by putting other elements into a structure from the Materials Project or the Crystallography Open Database and relaxing it with the learned potential PET-OMat"}, "ground_state": {"method": "r²SCAN+rVV10", "program": "our DFT code", "energy_above_hull_meV_per_atom": 54, "magnetic_order": "none"}, "notes_on_the_results": {"notes": ["Part of Pb 6p lies far down, among the s bands, which pull its lower mark down to −14.8 eV, and can pull its centre too, which comes out at −5.04 eV, so neither is given as a value.", "The highest energy at which Rb 4p holds most of the states is −10.57 eV, and the next band begins 1.85 eV above that."]}, "run_times": {"this_property": ["Our DFT code, r²SCAN+rVV10 single point with density of states (10 atoms, 5×5×5 k-mesh, 10×10×10 k-mesh for the density of states): 28 s on 16 vCPUs (Intel Xeon)."]}}